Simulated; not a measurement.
{"formula": "BaCaP4O12", "space_group": "P2_1/c", "property": "spin–orbit splittings at the band edges", "method": {"name": "r²SCAN with spin–orbit coupling", "program": "dft", "known_error": "In our tests on 11 semiconductors with no atom heavier than tellurium, r²SCAN's split-off energies were typically 5% under the measured ones (in Carrier and Wei, arXiv:cond-mat/0403409), while its gaps are usually too narrow, and its spin splittings have had only one test against measurement (Sakano et al., arXiv:1205.3005)."}, "notes": ["The bands, and so the gap, were made self-consistent with spin–orbit coupling, with no atom moved.", "The crystal has an inversion, which with time reversal keeps every level twofold, so no band's spins are split.", "Coordinates of k are in the reciprocal axes of the conventional cell.", "The remaining notes are on the crystal's structure and ground state.", "The gap in r²SCAN is typically 20 to 30% too narrow, by our tests."], "values": {"r²SCAN_gap_without_the_coupling_eV": 6.41, "r²SCAN_gap_with_the_coupling_eV": 6.41, "valence_top_at": "zone-boundary point k = (0.5, 0.5, −0.5)", "conduction_bottom_at": "Γ", "valence_spin_splitting_meV": 0, "valence_spin_splitting_coefficient_α_eV_Å": 0, "conduction_spin_splitting_meV": 0, "conduction_spin_splitting_coefficient_α_eV_Å": 0}, "structure": {"cell": {"a": 7.257, "b": 9.246, "c": 16.773, "beta": 114.65}, "sites": [["Ba", "4e", 0.1478, 0.1081, 0.1333], ["Ca", "4e", 0.3463, 0.7372, 0.8444], ["P", "4e", 0.0867, 0.1025, 0.3233], ["P", "4e", 0.2774, 0.7486, 0.5427], ["P", "4e", 0.3052, 0.5184, 0.1723], ["P", "4e", 0.3136, 0.1595, 0.9388], ["O", "4e", 0.0183, 0.7056, 0.2502], ["O", "4e", 0.0706, 0.5105, 0.1538], ["O", "4e", 0.1397, 0.654, 0.5651], ["O", "4e", 0.1904, 0.0399, 0.8838], ["O", "4e", 0.2007, 0.1861, 0.4136], ["O", "4e", 0.2166, 0.7253, 0.9473], ["O", "4e", 0.2304, 0.4988, 0.8089], ["O", "4e", 0.3006, 0.595, 0.0862], ["O", "4e", 0.3677, 0.1338, 0.6681], ["O", "4e", 0.3886, 0.1514, 0.0364], ["O", "4e", 0.4214, 0.6062, 0.2522], ["O", "4e", 0.4987, 0.1847, 0.9109]], "relaxed_in": "r²SCAN", "starting_structure": "a calculated one from the Materials Project"}, "ground_state": {"method": "r²SCAN", "program": "dft", "energy_above_hull_meV_per_atom": 0, "magnetic_order": "none"}, "notes_on_the_results": {"notes": ["Without the coupling, neither edge is a threefold level that lies clear of the other bands, so no split-off energy is given."]}, "run_times": {"this_property": ["r²SCAN+SOC single point with band energies (72 atoms, 12 k-points, with a search for the band edges over many further k-points): 2.4 min on 16 vCPUs (AMD EPYC)."]}}